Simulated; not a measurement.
{"formula": "Y6BiO12", "space_group": "R-3", "property": "band gap", "method": {"name": "HSE06, without phonons or spin–orbit coupling", "program": "dft", "known_error": "We have no test on such magnets, and in our tests on 44 magnetic insulators of 3d metals HSE06 missed the measured gap by 0.7 eV on average."}, "notes": ["Whether the gap is direct is judged in the zone of the magnetic cell, which is twice as large as the crystal's primitive cell and folds its bands.", "HSE06 with spin–orbit coupling isn't set up here for magnets.", "Spin–orbit coupling, which is left out, may change this gap.", "The remaining notes are on the crystal's structure and ground state.", "The ground state's band edges weren't searched for again with spin–orbit coupling, so its gap with that may be too wide. The ground state's two gaps alone don't show whether spin–orbit coupling has inverted the bands.", "r²SCAN can choose the wrong magnetic order, or give one to a crystal that really has none."], "caution": "The crystal's structure or ground state is in some doubt; see the notes after the results.", "values": {"band_gap_eV": 1.52, "gap_type": "direct", "least_direct_gap_eV": 1.52, "band_gap_with_spin_orbit_eV": null, "sizes_of_the_largest_moments_within_atomic_spheres_μB": {"O": 0.45}}, "structure": {"cell": {"a": 9.915, "c": 9.333}, "sites": [["Y", "18f", 0.0485, 0.258, 0.6488], ["Bi", "3a", 0, 0, 0], ["O", "18f", 0.0388, 0.2239, 0.3986], ["O", "18f", 0.0425, 0.2023, 0.889]], "relaxed_in": "r²SCAN", "starting_structure": "a calculated one from the Alexandria database"}, "ground_state": {"method": "r²SCAN", "program": "dft", "energy_above_hull_meV_per_atom": 15, "band_gap_eV": 0.52, "band_gap_with_spin_orbit_eV": 0.52, "magnetic_order": "antiferromagnetic"}, "notes_on_the_results": {"notes": ["The remaining notes are on the crystal's structure and ground state.", "In its magnetic order, a distortion strains the crystal by up to 2.1% and shifts atoms by up to 0.08 Å, which is averaged out in the structure that is given."]}, "run_times": {"this_property": ["HSE06 single point with band energies (38 atoms, 18 k-points, bands at 3 k-points, spin-polarised): 13 min on 32 vCPUs (Intel Xeon)."]}}